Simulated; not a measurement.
{"property": "local vibrational modes of a defect", "host": "zinc-blende ZnTe", "formula": "ZnTe", "defect": "P on a site of Te paired with P on a site of Te", "symbol": "P_Te–P_Te", "charge": "+1", "space_group_of_the_host": "F-43m", "series": ["Local modes of P on a site of Te paired with another defect, in zinc-blende ZnTe", "Local modes of P_Te–P_Te in zinc-blende ZnTe, by charge", "Local modes of P_Te–P_Te(+1) across hosts"], "method": "Every value is calculated by DFT, and not measured, in the plane-wave PAW program VASP 6.6.1, and is in the meta-GGA r²SCAN unless it's under another method's name. The cell has 64 sites, on the lattice of r²SCAN in our DFT code, with a shifted 2×2×2 k-mesh, a cutoff of 500 eV and the PAW files P_GW, Te_GW and Zn_GW. Its charge has a uniform background, and its forces no correction for that. Each run began with a rough one in PBEsol, from neutral atoms, whose mismatch in charge can set off a BRMIX warning there. The form and spin that it starts from were the lowest at this charge in HSE06, in a search of many sites, shapes and spins in our DFT code, on an earlier build, in which this charge is stable for some Fermi levels. That leaves out states whose carrier spreads into the host's bands. Such a search misses a lower form in about 4% of cases. r²SCAN relaxed that start, and moved each light atom (P#2 and P#1) by ±0.02 Å along three axes. The other force constants began as the perfect supercell's in r²SCAN, with guessed springs for new bonds. Those that a local mode needs were then calculated, by further moves along it, until at least 95% of it lay along calculated moves. That analysis is by our own code. To compare methods, r²SCAN, the screened hybrid HSE06 and the GGAs PBEsol and RPBE were each set to relax the defect in a cell of 64 sites with one k-point, and to move it there along the highest of those modes, up to three (only the highest of a degenerate set), allowing for a small change in their shape. All keep that one lattice. Each method's own would change its values. There is no dispersion term, spin–orbit coupling, temperature or zero-point expansion of the lattice.", "lab_check": "For modes of heavier atoms, r²SCAN passed a check against 45 measured lines in semiconductors, with none in an oxide. It found no mode for one. Its harmonic values of the rest were 2.0% off on average and 9% at worst, and its changes between defects in one host were 8% off, with the right sign in 269 of the 270 that were over 3%. HSE06 was about 2% off, and PBEsol and RPBE 3 to 4% too low. Over both H and heavier atoms, 45 isotope shifts were 4.6% off. Most of the measured lines were read in abstracts, reviews and tables, and no mode in a gap of the host's bands was among them.", "known_error": "No larger cell was tried in this host. In silicon, a cell of this size with this k-mesh mostly gave wavenumbers up to 3% lower than one of 216 sites, and another structure for H beside Pt or Ag. Harder PAW files at 950 eV changed 115 defects' modes by 0.5% on average and 7% at most. Moving every atom changed three defects' by at most 0.2%. A mode near a band's edge can count as local in one cell and not in another, and one can be missed if it's weakly localised, above all in a gap, or if it lies mostly on a displaced neighbour. Under 1,000 cm⁻¹ HSE06's values, which come from its forces, are now and then rough. ", "definitions": "A local mode here lies outside the perfect crystal's phonon bands (over 1% above their top, or in a gap and 2.5% clear of them), and has at least 30% of its kinetic energy on the light atoms and their neighbours. The defect's other atoms may have modes of their own, which are given apart, and only where they were calculated and lie over 2% above the bands. The point group is that of the atoms within about 3 Å of the defect, to 0.05 Å. Modes that it makes degenerate are given as one, at their mean, since the cell's shape and its k-points can split them, and can lower the point group too. Wavenumbers are harmonic unless they're called anharmonic, and are for each element's commonest isotope. Whether a mode shows in infrared absorption or Raman scattering isn't calculated. A light atom's force constants and own wavenumbers are with every other atom held, along its three principal axes, and aren't lines of a spectrum. Its quartiles are those of the wavenumbers among which its kinetic energy along that axis is shared once all atoms move. Inside the host's bands these are rough, since they rest mostly on the perfect crystal's force constants, and are no sharp lines. A small v is a vacancy.", "notes": ["In the search this charge was not stable in r²SCAN, so it may not occur in equilibrium.", "The partly guessed force constants suggest a further mode above the host's bands, on the defect's other atoms. It wasn't calculated, and may be false."], "structure_in_r²SCAN": {"shape": "One P lies between the sites, with 1 P at 2.18 Å and 3 Zn at 2.40 to 2.45 Å. One P lies between the sites, with 1 P at 2.18 Å and 3 Zn at 2.40 to 2.45 Å. A 4-fold site of Te is empty, 1.19 Å from the P and 3.30 Å from the P. A 4-fold site of Te is empty, 3.30 Å from the P and 1.19 Å from the P. The two empty sites are 4.32 Å apart. Those two atoms are 2.18 Å apart.", "point_group": "C2v", "atoms_Å": {"P#1": "0.000 0.000 0.000", "P#2": "0.002 1.545 -1.544", "Zn#3": "-0.962 -2.027 -0.845", "Zn#4": "-0.962 0.702 -3.572", "Zn#5": "-0.962 3.573 -0.701", "Zn#6": "-0.962 0.845 2.028", "Zn#7": "2.194 0.774 -0.773"}, "largest_force_left_eV/Å": 0.007}, "electrons_in_r²SCAN": {"net_spin_μB": 1, "moments_in_the_atoms'_spheres_μB": {"P#1": 0.16, "P#2": 0.16, "Zn#7": 0.05}, "least_gap_within_one_spin_at_the_k_point_eV": 0.46, "energies_of_other_net_spins_above_it_unrelaxed_with_64_sites_and_one_k_point_eV": {"3 μB": 2.24}}, "top_of_the_host's_phonon_bands_in_r²SCAN": "204 cm⁻¹, from the force constants of a perfect cell of 216 sites. Those lack the long-range field of the longest longitudinal optical waves, which may lie higher, or in a gap. Without that field a gap among the optical bands can also close, and a mode in it then isn't listed.", "local_modes": [{"r²SCAN_wavenumber_cm⁻¹": 454, "degeneracy": 1, "lies": "123% above the host's phonon bands", "motion": "It's shared by P#1 and P#2.", "shares_of_its_kinetic_energy": {"P#2": 0.49, "P#1": 0.49}, "moves_for_a_longest_of_1": {"P#1": "-0.16 -0.70 0.70", "P#2": "-0.16 0.70 -0.70", "Zn#7": "0.10 0.00 0.00"}, "changes_of_bonds_with_those_moves": {"P#1–P#2": 1.97, "P#2–Zn#4": -0.43, "P#2–Zn#5": -0.44, "P#2–Zn#7": 0.68, "P#1–Zn#3": -0.43, "P#1–Zn#6": -0.43, "P#1–Zn#7": 0.68}, "direction_of_P#2's_move": "9° from a ⟨110⟩ direction", "by_method_with_64_sites_and_one_k_point_cm⁻¹": {"r²SCAN": 457, "HSE06": 483, "PBEsol": 448, "RPBE": 444}, "methods'_range_as_%_of_their_mean": 8.6}, {"r²SCAN_wavenumber_cm⁻¹": 339, "degeneracy": 1, "lies": "67% above the host's phonon bands", "motion": "It's shared by P#1 and P#2.", "shares_of_its_kinetic_energy": {"P#2": 0.44, "P#1": 0.44, "Zn#3": 0.03, "Zn#4": 0.03, "Zn#5": 0.03, "Zn#6": 0.03}, "moves_for_a_longest_of_1": {"P#1": "0.00 0.71 0.71", "P#2": "0.00 -0.71 -0.71", "Zn#3": "-0.06 -0.14 -0.09", "Zn#4": "0.06 0.09 0.14", "Zn#5": "-0.06 0.14 0.09", "Zn#6": "0.06 -0.09 -0.14"}, "changes_of_bonds_with_those_moves": {"P#2–Zn#4": -1.03, "P#2–Zn#5": 1.03, "P#1–Zn#3": 1.02, "P#1–Zn#6": -1.03}, "direction_of_P#2's_move": "0° from a ⟨110⟩ direction", "by_method_with_64_sites_and_one_k_point_cm⁻¹": {"r²SCAN": 341, "HSE06": 344, "PBEsol": 333, "RPBE": 342}, "methods'_range_as_%_of_their_mean": 3.2}, {"r²SCAN_wavenumber_cm⁻¹": 286, "degeneracy": 1, "lies": "40% above the host's phonon bands", "motion": "It's shared by P#1 and P#2.", "shares_of_its_kinetic_energy": {"P#1": 0.4, "P#2": 0.39, "Zn#6": 0.05, "Zn#3": 0.05, "Zn#4": 0.05, "Zn#5": 0.05}, "moves_for_a_longest_of_1": {"P#1": "0.00 -0.71 -0.71", "P#2": "0.00 -0.70 -0.71", "Zn#3": "0.06 0.22 0.08", "Zn#4": "0.07 0.08 0.22", "Zn#5": "-0.07 0.22 0.08", "Zn#6": "-0.07 0.08 0.22"}, "changes_of_bonds_with_those_moves": {"P#2–Zn#4": -1.09, "P#2–Zn#5": 1.09, "P#1–Zn#3": -1.09, "P#1–Zn#6": 1.09}, "direction_of_P#1's_move": "0° from a ⟨110⟩ direction", "by_method_with_64_sites_and_one_k_point_cm⁻¹": {"r²SCAN": 287, "HSE06": 287, "PBEsol": 284, "RPBE": 293}, "methods'_range_as_%_of_their_mean": 3.3}, {"r²SCAN_wavenumber_cm⁻¹": 263, "degeneracy": 1, "lies": "29% above the host's phonon bands", "motion": "It's shared by P#1 and P#2.", "shares_of_its_kinetic_energy": {"P#2": 0.35, "P#1": 0.33, "Zn#7": 0.23}, "moves_for_a_longest_of_1": {"P#1": "-0.95 0.17 -0.17", "P#2": "-0.97 -0.16 0.16", "Zn#3": "0.07 0.11 0.03", "Zn#4": "0.07 0.03 0.12", "Zn#5": "0.07 -0.12 -0.03", "Zn#6": "0.07 -0.03 -0.11", "Zn#7": "0.56 0.00 0.00"}, "changes_of_bonds_with_those_moves": {"P#1–P#2": -0.47, "P#2–Zn#4": -0.45, "P#2–Zn#5": -0.45, "P#2–Zn#7": 1.27, "P#1–Zn#3": -0.43, "P#1–Zn#6": -0.43, "P#1–Zn#7": 1.24}, "direction_of_P#2's_move": "13° from a ⟨100⟩ direction"}, {"r²SCAN_wavenumber_cm⁻¹": 233, "degeneracy": 1, "lies": "15% above the host's phonon bands", "motion": "It's shared by P#1 and P#2.", "shares_of_its_kinetic_energy": {"P#1": 0.34, "P#2": 0.32, "Zn#3": 0.08, "Zn#6": 0.08, "Zn#4": 0.08, "Zn#5": 0.08}, "moves_for_a_longest_of_1": {"P#1": "-0.86 -0.36 0.36", "P#2": "0.84 -0.36 0.36", "Zn#3": "0.10 0.32 0.05", "Zn#4": "-0.10 -0.04 -0.32", "Zn#5": "-0.10 0.32 0.04", "Zn#6": "0.10 -0.05 -0.32", "Zn#7": "0.01 -0.04 0.04"}, "changes_of_bonds_with_those_moves": {"P#2–Zn#4": 0.83, "P#2–Zn#5": 0.84, "P#2–Zn#7": -0.95, "P#1–Zn#3": -0.85, "P#1–Zn#6": -0.85, "P#1–Zn#7": 0.98}, "direction_of_P#1's_move": "24° from a ⟨111⟩ direction"}, {"r²SCAN_wavenumber_cm⁻¹": 155, "degeneracy": 1, "lies": "in the gap between the host's phonon bands, from 142 to 164 cm⁻¹", "shares_of_its_kinetic_energy": {"P#1": 0.23, "P#2": 0.23, "Zn#3": 0.04, "Zn#4": 0.04, "Zn#6": 0.04, "Zn#5": 0.04}, "moves_for_a_longest_of_1": {"P#1": "-0.76 0.46 -0.46", "P#2": "0.74 0.46 -0.46", "Zn#3": "-0.20 -0.17 -0.09", "Zn#4": "0.21 0.06 0.16", "Zn#5": "0.21 -0.16 -0.05", "Zn#6": "-0.20 0.09 0.17", "Zn#7": "0.00 -0.10 0.09"}, "changes_of_bonds_with_those_moves": {"P#2–Zn#4": -0.17, "P#2–Zn#5": -0.17, "P#2–Zn#7": -0.32, "P#1–Zn#3": 0.18, "P#1–Zn#6": 0.18, "P#1–Zn#7": 0.33}, "direction_of_P#1's_move": "14° from a ⟨111⟩ direction"}, {"r²SCAN_wavenumber_cm⁻¹": 154, "degeneracy": 1, "lies": "in the gap between the host's phonon bands, from 142 to 164 cm⁻¹", "motion": "It's mostly a motion of other atoms, with under a tenth of its kinetic energy on P#2 and P#1.", "shares_of_its_kinetic_energy": {"Zn#6": 0.1, "Zn#3": 0.1, "Zn#5": 0.1, "Zn#4": 0.1, "Zn#7": 0.02}, "moves_for_a_longest_of_1": {"P#1": "-0.46 -0.05 0.04", "P#2": "-0.56 -0.05 0.04", "Zn#3": "0.29 -0.19 -0.92", "Zn#4": "0.24 -0.90 -0.20", "Zn#5": "0.25 0.18 0.91", "Zn#6": "0.29 0.94 0.17", "Zn#7": "-0.47 0.01 0.00"}, "changes_of_bonds_with_those_moves": {"P#2–Zn#4": 0.18, "P#2–Zn#5": 0.18, "P#1–Zn#3": 0.16, "P#1–Zn#6": 0.16}}, {"r²SCAN_wavenumber_cm⁻¹": 150, "degeneracy": 1, "lies": "in the gap between the host's phonon bands, from 142 to 164 cm⁻¹", "motion": "It's mostly a motion of other atoms, with under a tenth of its kinetic energy on P#2 and P#1.", "shares_of_its_kinetic_energy": {"Zn#5": 0.13, "Zn#6": 0.12, "Zn#4": 0.12, "Zn#3": 0.12}, "moves_for_a_longest_of_1": {"P#1": "-0.12 -0.23 0.22", "P#2": "0.13 -0.22 0.22", "Zn#3": "0.16 -0.09 -0.91", "Zn#4": "-0.16 0.92 0.10", "Zn#5": "-0.20 -0.08 -0.98", "Zn#6": "0.21 0.94 0.07"}, "changes_of_bonds_with_those_moves": {"P#2–Zn#4": -0.18, "P#2–Zn#5": -0.16, "P#2–Zn#7": -0.24, "P#1–Zn#3": 0.17, "P#1–Zn#6": 0.16, "P#1–Zn#7": 0.25}}, {"r²SCAN_wavenumber_cm⁻¹": 148, "degeneracy": 1, "lies": "in the gap between the host's phonon bands, from 142 to 164 cm⁻¹", "motion": "It's mostly a motion of other atoms, with under a tenth of its kinetic energy on P#2 and P#1.", "shares_of_its_kinetic_energy": {"Zn#6": 0.11, "Zn#5": 0.1, "Zn#3": 0.1, "Zn#4": 0.1}, "moves_for_a_longest_of_1": {"P#1": "-0.02 -0.09 -0.11", "P#2": "-0.02 -0.10 -0.12", "Zn#3": "0.39 0.03 -0.86", "Zn#4": "0.39 -0.86 0.01", "Zn#5": "-0.41 0.04 -0.87", "Zn#6": "-0.43 -0.90 0.05", "Zn#7": "-0.02 0.06 0.06"}}, {"r²SCAN_wavenumber_cm⁻¹": 146, "degeneracy": 1, "lies": "in the gap between the host's phonon bands, from 142 to 164 cm⁻¹", "motion": "It's mostly a motion of other atoms, with under a tenth of its kinetic energy on P#2 and P#1.", "shares_of_its_kinetic_energy": {"Zn#4": 0.13, "Zn#3": 0.13, "Zn#6": 0.12, "Zn#5": 0.12}, "moves_for_a_longest_of_1": {"P#1": "-0.01 -0.12 -0.12", "P#2": "-0.01 0.12 0.13", "Zn#3": "0.41 0.07 -0.89", "Zn#4": "-0.42 0.90 -0.08", "Zn#5": "0.40 -0.07 0.85", "Zn#6": "-0.41 -0.85 0.09"}}], "modes_above_the_bands_on_the_defect's_other_atoms": [{"r²SCAN_wavenumber_cm⁻¹": 221, "atom_with_the_largest_share": "Zn (31%), 4.4 Å from the nearest light atom, with Te at 2.56 Å, Te at 2.56 Å and Te at 2.56 Å"}], "light_atoms_in_r²SCAN": [{"atom": "P#2", "neighbours_Å": {"P#1": 2.184, "Zn#4": 2.398, "Zn#5": 2.398, "Zn#7": 2.449}, "principal_axes": [{"axis": "-0.21 0.69 -0.69", "force_constant_eV/Å²": 13.2, "own_wavenumber_cm⁻¹": 340, "quartiles_cm⁻¹": [140, 230, 450]}, {"axis": "0.00 -0.70 -0.71", "force_constant_eV/Å²": 9.65, "own_wavenumber_cm⁻¹": 291, "quartiles_cm⁻¹": [290, 290, 340]}, {"axis": "0.98 0.15 -0.15", "force_constant_eV/Å²": 4.99, "own_wavenumber_cm⁻¹": 209, "quartiles_cm⁻¹": [160, 230, 260]}]}, {"atom": "P#1", "neighbours_Å": {"P#2": 2.184, "Zn#3": 2.398, "Zn#6": 2.398, "Zn#7": 2.452}, "principal_axes": [{"axis": "0.21 0.69 -0.69", "force_constant_eV/Å²": 13.1, "own_wavenumber_cm⁻¹": 340, "quartiles_cm⁻¹": [140, 230, 450]}, {"axis": "0.00 -0.71 -0.70", "force_constant_eV/Å²": 9.64, "own_wavenumber_cm⁻¹": 291, "quartiles_cm⁻¹": [290, 290, 340]}, {"axis": "0.98 -0.14 0.15", "force_constant_eV/Å²": 4.95, "own_wavenumber_cm⁻¹": 208, "quartiles_cm⁻¹": [160, 230, 260]}]}], "bonds_by_method_with_64_sites_and_one_k_point_Å": {"P#1–P#2": {"r²SCAN": 2.182, "HSE06": 2.164, "PBEsol": 2.193, "RPBE": 2.202}}, "host_crystal": {"primitive_cell_Å": ["3.0570 -3.0570 0.0000", "-3.0570 0.0000 -3.0570", "3.0570 3.0570 0.0000"], "supercell_matrices": {"64 sites": [[-2, -4, -2], [-2, 0, 2], [-2, 0, -2]]}}, "run_times": ["r²SCAN relaxation, force constants and local modes, in VASP, in the small cell, on a 2×2×2 k-mesh (64 atoms): 38,949 s on 32 vCPUs (AMD EPYC).", "r²SCAN relaxation and displacements, in VASP, in the small cell (64 atoms): 2,384 s on 32 vCPUs (AMD EPYC).", "HSE06 relaxation and displacements, in VASP, in the small cell (64 atoms): 8,469 s on 32 vCPUs (AMD EPYC).", "PBEsol relaxation and displacements, in VASP, in the small cell (64 atoms): 762 s on 32 vCPUs (Intel Xeon).", "RPBE relaxation and displacements, in VASP, in the small cell (64 atoms): 913 s on 32 vCPUs (Intel Xeon).", "r²SCAN single point at another spin, in VASP, in the small cell (64 atoms): 182 s on 32 vCPUs (Intel Xeon)."]}